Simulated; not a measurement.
{"formula": "Nd2O2Se", "space_group": "P-3m1", "property": "band gap under pressure", "method": {"name": "r²SCAN, from cells of slightly less and more volume with the shape and atoms relaxed, at 0 K", "program": "our DFT code", "known_error": "In our tests of r²SCAN on nine mostly stiff crystals without moments, the gap's dE/d ln V was on average 1.0 eV from the measured one and its dE/dP 7 meV per GPa, though a soft crystal's error per GPa can be many times that; none of those tests used our PAW files with 4f in the core."}, "notes": ["With 4f held in the core, the band edges are those of the other electrons, and the real crystal may have a 4f level between them.", "The remaining notes are on the crystal's structure and ground state.", "Nd is calculated as trivalent, with its 4f electrons held in the core, so their moment and levels are left out. Its PAW file is pslibrary's, regenerated with an added f projector that was set by agreement with VASP.", "The gap in r²SCAN is usually too narrow, but the 4f levels that are left out, above all Pr's and Tb's, can really lie inside a wide gap, and make the real one narrower still."], "caution": "The crystal's structure or ground state is in some doubt; see the notes after the results.", "values": {"gap_slope_with_pressure_meV_per_GPa": 15.6, "gap_slope_with_log_volume_eV": -1.69, "least_direct_gap_slope_with_log_volume_eV": -3.26, "hydrostatic_bulk_modulus_GPa": 108}, "structure": {"cell": {"a": 4.005, "c": 7.042}, "sites": [["Nd", "2d", "1/3", "2/3", 0.2885], ["O", "2d", "1/3", "2/3", 0.6255], ["Se", "1a", 0, 0, 0]], "relaxed_in": "r²SCAN", "starting_structure": "a measured one from the Crystallography Open Database"}, "ground_state": {"method": "r²SCAN", "program": "our DFT code", "energy_above_hull_meV_per_atom": 0, "band_gap_eV": 2.51, "magnetic_order_without_4f_moments": "none"}, "notes_on_the_results": {"notes": ["With 2% less and more volume (steps of 0.02 in ln V), and the shape and atoms relaxed, the pressure changes by +2.26 and −2.06 GPa, which is a bulk modulus of 108 GPa. Each 1% of volume changes a by 0.33% and c by 0.33%.", "The r²SCAN gap changes by +32 meV when squeezed and by −36 meV when stretched, so dE/d ln V is −1.69 eV and dE/dP is 15.6 meV per GPa.", "The least direct gap changes by +62 meV when squeezed and by −68 meV when stretched, so its dE/d ln V is −3.26 eV and its dE/dP is 30.2 meV per GPa.", "The remaining notes are on the crystal's structure and ground state.", "Learned potentials relaxed some other structures of this formula and put them higher, and DFT didn't calculate them, so one may still be lower."]}, "run_times": {"this_property": ["Our DFT code, r²SCAN relaxation in a fixed cell, 5 runs (5 atoms, 450 k-points): from 10 s (2 steps) to 22 s (4 steps) on 4 vCPUs (AMD EPYC), summing to 86 s.", "Our DFT code, r²SCAN single point with band energies, 3 runs (5 atoms, 144 k-points): from 6 s (bands at 47 k-points) to 7 s (bands at 52 k-points) on 4 vCPUs (AMD EPYC), summing to 19 s.", "Together these used 7.0 vCPU-minutes."]}}